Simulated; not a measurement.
{"formula": "Na3Co(NO2)6", "space_group": "R-3", "property": "lattice thermal conductivity", "of": {"temperature_K": 300}, "method": {"name": "the phonons' Boltzmann equation with three-phonon, four-phonon and isotope scattering, and wave-like tunnelling between branches, on forces from r²SCAN+U", "program": "The DFT code, phono3py 4.13 and FourPhonon 1.3, with our own scripts for the force constants", "known_error": "In our tests near 300 K, some in PBEsol, crystals that were too anharmonic for this method or had imaginary modes came out at 0.3 to 4 times the measured value."}, "notes": ["An element's sites are numbered in the order in which the structure lists them.", "Wavevectors q are in the reciprocal axes of the conventional cell.", "The remaining notes are on the crystal's structure and ground state.", "In a compound of low-spin Fe, Co or Ni without moments, the gap in r²SCAN+U can be too wide as well as too narrow."], "caution": "Some of these results are doubtful; see the notes after them.", "values": {"conductivity_W_per_m_K": null}, "structure": {"cell": {"a": 7.812, "c": 14.705}, "sites": [["Na", "3a", 0, 0, 0], ["Na", "6c", 0, 0, 0.2345], ["Co", "3b", 0, 0, 0.5], ["N", "18f", 0.0888, 0.539, 0.2399], ["O", "18f", 0.0717, 0.5348, 0.8002], ["O", "18f", 0.0893, 0.5285, 0.3231]], "relaxed_in": "r²SCAN+U (U = 2.3 eV on Co)", "starting_structure": "a measured one from the Crystallography Open Database"}, "ground_state": {"method": "r²SCAN+U", "program": "dft", "energy_above_hull_meV_per_atom": 123, "magnetic_order": "none"}, "notes_on_the_results": {"notes": ["The conductivity isn't settled, since the calculation gives its phonons a mean width of 21.8% of their frequencies, counting none as over 100%, which is too wide for the method, whose limit is 8%. That width may be the method's error, since the crystal has stiff bonds, with phonons up to 1539 cm⁻¹, and where such bonds swing, as in a molecular ion, this method can overstate four-phonon scattering. Without four-phonon scattering, whose calculated rates are unsure once they are so high, the mean width would be 4.5%. The fitted force constants give no imaginary phonon.", "The solution itself came to 0.77 W/(m K), as a mean over directions. That and the figures below may be far off, and count as no values. In our tests, crystals that were too anharmonic mostly came out at 0.4 to 0.9 times their measured conductivities, but CuI at 4 times. The force constants were fitted to the forces in 64 randomly displaced supercells, with Born charges found by perturbation theory with r²SCAN+U.", "By direction, the solution came to 0.66 W/(m K) in the plane of a and b, and 0.99 along c.", "The heat capacity is 2.35 MJ/(m³ K). In displacements as large as classical thermal motion's, the cubic forces are 15% of the harmonic ones. The strongest bonds set that figure, which says little of a loosely held atom. Over all the modes, most of which carry little heat, the phonons' widths are on average 21.8% of their frequencies, and would be 4.5% without four-phonon scattering. Four-phonon collisions make 55% of the scattering of those that carry the heat.", "Half of the heat is carried by phonons below 51 cm⁻¹, and nine tenths below 204, in a spectrum that reaches 1539 and whose widest gap runs from 877 to 1349. Half is carried by free paths of over 2.1 nm, in modes that hold 1.3% of the heat capacity. Half is carried by phonons that are faster than 2.6 km/s, and half by those that live longer than 0.92 ps. These medians follow whichever modes still carry the heat, so more scattering can raise them.", "By frequency, in steps of 25 cm⁻¹ from zero, the shares of the heat are 12, 32, 21, 9, 5, 3, 2, 4, 4 and 2%, with 5% above 250. By branch, counted from the lowest at each wavevector, the first 6 carry 29, 33, 2, 3, 2 and 1%, and the other 60 together 30%.", "These are the 8 modes with the largest shares of the heat on this mesh of 225 wavevectors, each with its number of equivalent wavevectors, its frequency, speed and lifetime, and their joint share: branch 1 at q = (1/5, 0, 0), ×6, 23 cm⁻¹, 2.7 km/s, 4.1 ps, 8.9%; branch 2 at q = (1/5, 0, 0), ×6, 26 cm⁻¹, 2.9 km/s, 2.0 ps, 4.9%; branch 2 at q = (0, 1/5, 1/3), ×6, 37 cm⁻¹, 2.7 km/s, 2.1 ps, 3.8%; branch 2 at q = (1/5, 1/5, 0), ×6, 51 cm⁻¹, 2.7 km/s, 2.2 ps, 3.4%; branch 2 at q = (1/5, 1/5, 1/3), ×6, 45 cm⁻¹, 2.8 km/s, 1.7 ps, 2.6%; branch 2 at q = (1/5, 0, 1/3), ×6, 30 cm⁻¹, 2.6 km/s, 1.5 ps, 2.5%; branch 2 at q = (2/5, −1/5, 1/3), ×6, 45 cm⁻¹, 2.8 km/s, 1.6 ps, 2.5%; branch 1 at q = (2/5, 0, 0), ×6, 43 cm⁻¹, 2.4 km/s, 2.1 ps, 2.4%. The modes nearest Γ also stand for the longer waves that the mesh misses, so their shares, and those of the lowest frequencies, depend on the mesh. The four-phonon rates are sampled at random, so the lifetime and share of a mode that is scattered mostly that way can be far off.", "It would be 100% higher without four-phonon scattering, the same with one isotope of each element, and the same by relaxation times, which treat every collision as resisting the flow. Tunnelling between modes gives 64% of it, or 0.49 W/(m K), which is left out of the shares of the heat above. Our own correction for the longest sound waves, which phono3py's mesh samples poorly, gives 5% of the conductivity. In grains of 100 nm, whose walls scatter every phonon, it is 0.76 W/(m K), or 99% as much. That includes 0.49 W/(m K) of tunnelling, which was calculated again with the walls' scattering added to the modes' widths. Of the heat in those grains, tunnelling aside, half is carried below 54 cm⁻¹ and nine tenths below 206, and the lowest three branches carry 62%. With tunnelling, the conductivity within such a grain is 0.65 W/(m K) along a, 0.65 along b and 0.98 along c. Tunnelling isn't calculated again for the mean values without four-phonon scattering and with one isotope of each element, but is held at 0.49 W/(m K).", "By the fitted force constants, the lowest optical mode at Γ is 28 cm⁻¹, moving the atoms mostly perpendicular to c, with 91% of its kinetic energy on O (90% on O2); and the lowest mode of the waves that double the cell, at q = (1/2, 0, 1/2), is 34 cm⁻¹, moving the atoms mostly perpendicular to c, with 52% of its kinetic energy on O (38% on O2 and 14% on O1), 19% on N, 18% on Na (18% on Na2) and 12% on Co. Under 40 cm⁻¹ the fit can be off by tens of cm⁻¹, and can hide a weak instability. A mode can be low because its atoms are heavy, so these shares needn't show which atom is held most loosely.", "At 300 K its phonons are strongly damped. Heat then also shifts their frequencies, which is left out, and can change the value by a third or more. The widths and the four-phonon share may be too high, and the conductivity too low, since the crystal has stiff bonds, with phonons up to 1539 cm⁻¹, and where such bonds swing, as in a molecular ion, this method can overstate four-phonon scattering.", "In its harmonic spectrum, by frozen waves, a mode at Γ or on the zone's boundary is too soft, beside the calculation's noise, to be sure of its frequency or that it's real."]}, "run_times": {"this_property": ["Drawing of randomly displaced supercells: 2 s on 4 vCPUs (Intel Xeon).", "r²SCAN+U single point, 58 runs: from 8 s (110 atoms, 2 k-points) to 50 s (110 atoms, 4 k-points) on 16 vCPUs, summing to 13 min.", "r²SCAN+U single point, 10 runs: from 19 s (88 atoms, 2 k-points) to 23 s (66 atoms, 4 k-points) on 4 vCPUs (AMD EPYC), summing to 3.3 min.", "r²SCAN+U DFPT permittivity and Born charges with their ground state (22 atoms, 4×4×4 k-mesh, further k-points of its own for the field's response): 23 s on 16 vCPUs (AMD EPYC).", "phono3py and FourPhonon, phonon Boltzmann transport with three-phonon scattering and randomly sampled four-phonon processes, after a fit of force constants to given forces (22 atoms, 225 three-phonon q-points): 3.0 min on 16 vCPUs (Intel Xeon).", "Together these used 4.5 vCPU-hours."]}}